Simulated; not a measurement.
{"formula": "W2Mo6Cr", "space_group": "P-3m1", "property": "electric field gradients and quadrupole couplings", "method": {"name": "r²SCAN", "program": "dft", "known_error": "In our tests on 74 crystals, none a known magnet or with a U, 83 quadrupole couplings lay typically 10% from the measured ones, but small ones can be far off, and in four salts with nearly degenerate d orbitals Fe's Mössbauer splittings were mostly 1.6 to 3 times too large."}, "notes": ["The gradients are for atoms at rest. Vzz is the tensor's principal value of largest size. A coupling is the size of eQVzz/h, for the isotope's tabulated quadrupole moment Q (Stone, IAEA, INDC(NDS)-0833, 2021). A site's number counts its element's sites in the structure's order.", "Spin–orbit coupling is left out, which can move the gradients at and beside W. In our tests it moved some heavy elements' by next to nothing, and Bi's in Bi₂Se₃ by over half.", "We haven't compared a gradient at W with measurement, so the known error doesn't cover it.", "The gradients are those of the magnetic state, whose order, uneven filling of the orbitals or slight distortion can give a site a gradient or an asymmetry that the structure's symmetry forbids. Where it makes a site's atoms differ, the largest is given. An NQR line leaves out the hyperfine field of that order, which would split it.", "The remaining notes are on the crystal's structure and ground state.", "r²SCAN puts the magnetic metals Cr, Fe and Co too low in energy beside many of their compounds, so one that has been made can seem unstable, most of all where that element is among its competing phases.", "r²SCAN can give a metal moments that are too large, or that the real one lacks, and can choose the wrong order."], "caution": "Some of these results are doubtful; see the notes after them.", "values": {"sites": {"W": {"Vzz_1e21_V_per_m2": 2.18, "asymmetry": 0.0}, "Mo1": {"Vzz_1e21_V_per_m2": 0.32, "asymmetry": 0.0, "isotope": "95Mo", "quadrupole_coupling_size_MHz": 0.172, "highest_NQR_line_MHz": 0.052}, "Mo2": {"Vzz_1e21_V_per_m2": -0.38, "asymmetry": 0.0, "isotope": "95Mo", "quadrupole_coupling_size_MHz": 0.203, "highest_NQR_line_MHz": 0.061}, "Mo3": {"Vzz_1e21_V_per_m2": 0.32, "asymmetry": 0.0, "isotope": "95Mo", "quadrupole_coupling_size_MHz": 0.173, "highest_NQR_line_MHz": 0.052}, "Cr": {"Vzz_1e21_V_per_m2": -0.02}}}, "structure": {"cell": {"a": 4.428, "c": 8.135}, "sites": [["W", "2d", "1/3", "2/3", 0.4427], ["Mo", "2c", 0, 0, 0.3306], ["Mo", "2d", "1/3", "2/3", 0.1087], ["Mo", "2d", "1/3", "2/3", 0.7824], ["Cr", "1a", 0, 0, 0]], "relaxed_in": "r²SCAN", "starting_structure": "a calculated one from the Alexandria database"}, "ground_state": {"method": "r²SCAN", "program": "dft", "energy_above_hull_meV_per_atom": 66, "magnetic_order": "antiferromagnetic"}, "notes_on_the_results": {"notes": ["At Cr, a coarser mesh of k-points changes the gradient by 70%.", "By Löwdin's projections, Cr's d orbitals hold 5.06 electrons, and dxy + dx²−y² − (dxz + dyz)/2 − dz² is 0.00, with z along the axis of Vzz. These counts move charge from anions to cations, so they compare only between sites with like neighbours, and to about 0.03 electron. A positive imbalance makes Vzz more positive, but uneven p orbitals, which aren't counted, often outweigh it.", "At W, Mo1, Mo2 and Mo3, a coarser mesh of k-points may change the gradient by up to a quarter, or by 0.04 × 10²¹ V/m² where it is small.", "At Cr the asymmetry comes out as 0.00, with Vzz along c (towards a neighbouring Mo), and 53Cr's coupling and highest NQR line as 0.083 and 0.041 MHz. Only Vzz is given as a value, and it shows only that the gradient is near zero, since in a metal so small a one may be mostly the k-mesh's noise."]}, "run_times": {"this_property": ["r²SCAN single point with electric field gradients, 2 runs (18 atoms, spin-polarised): 35 s (363 k-points) and 72 s (900 k-points) on 16 vCPUs (AMD EPYC).", "r²SCAN single point (18 atoms, 363 k-points, spin-polarised): 43 s on 16 vCPUs (AMD EPYC).", "Together these used 40 vCPU-minutes."]}}